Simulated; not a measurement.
{"formula": "BaY(BO3)2", "space_group": "C2/c", "property": "plasma frequency and Fermi velocity", "method": {"name": "r²SCAN", "program": "The DFT code and BoltzTraP2 26.3.1", "known_error": "In our tests on 28 metals, its plasma frequencies missed the measured ones by 13% in the median and were mostly too high, most of all in the magnets Fe and FeSn, at 1.7 and 2.6 times the measured."}, "notes": ["BoltzTraP2 interpolated the bands from 608 irreducible k-points. The sums over the Fermi surface are at 300 K, without spin–orbit coupling. The plasma frequency is Drude's, unscreened. All electrons are taken to have one mean free path λ, which isn't calculated. Correlations that make electrons heavier are left out.", "These are the figures of the magnetic order that is given, and can change much with that order.", "The remaining notes are on the crystal's structure and ground state.", "r²SCAN can give a metal moments that are too large, or that the real one lacks, and can choose the wrong order."], "caution": "Some of these results are doubtful; see the notes after them.", "structure": {"cell": {"a": 8.376, "b": 9.908, "c": 6.867, "beta": 110.09}, "sites": [["Ba", "4e", 0, 0.1378, 0.25], ["Y", "4e", 0, 0.5888, 0.25], ["B", "8f", 0.2397, 0.3765, 0.2538], ["O", "8f", 0.0835, 0.3839, 0.0989], ["O", "8f", 0.1722, 0.2415, 0.708], ["O", "8f", 0.2101, 0.0134, 0.6209]], "relaxed_in": "r²SCAN", "starting_structure": "a calculated one from the Alexandria database"}, "values": {"plasma_frequency_eV": 0.93, "rms_fermi_velocity_1e5_m_per_s": 1.3, "resistivity_times_mean_free_path_1e-16_ohm_m2": 81.5, "lowest_plasma_frequency_eV": 0.44, "highest_plasma_frequency_eV": 1.24, "resistivity_times_mean_free_path_along_best_axis_1e-16_ohm_m2": 50.3, "resistivity_times_mean_free_path_along_worst_axis_1e-16_ohm_m2": 262, "spin_polarisation_of_current_percent": -100}, "ground_state": {"method": "r²SCAN", "program": "dft", "energy_above_hull_meV_per_atom": 103, "magnetic_order": "ferromagnetic", "kind_of_order_is_decided_in_this_method": false}, "notes_on_the_results": {"notes": ["The plasma frequency is 1.24 eV along b, 0.92 at 2° from [101] and 0.44 at 14° from [10−1], with a root mean square of 0.93.", "The resistivity times λ is 50.3 × 10⁻¹⁶ Ω m² along b, 76.2 along [101] and 262 at 13° from [10−1], with a harmonic mean of 81.5.", "The mean plasma frequency is 0.01 eV for the majority spin and 0.93 eV for the minority spin, which add in squares. In these sums the two spins have 0.00 and 0.26 states per eV and atom. With one relaxation time, the current's spin polarisation is 100%, in favour of the minority spin.", "In this method it has few carriers, whose number rests on a slight overlap of the bands, so these figures are only rough.", "The remaining notes are on the crystal's structure and ground state.", "The magnetic order is undecided, since a rougher run with opposed spins, which are slight within the atomic spheres, ended near or below parallel spins and wasn't followed up.", "The crystal's carriers and moments are those of holes in its anions' p bands. A functional without exact exchange spreads such holes too far, and so can a hybrid on the same symmetric structure. A real crystal would probably trap them, on single anions or in bonds between two, and not be a magnetic metal."]}, "run_times": {"this_property": ["r²SCAN single point with band energies, 5 runs (20 atoms, 360 k-points, spin-polarised): from 37 s (bands at 84 k-points) to 77 s (bands at 320 k-points) on 16 vCPUs (AMD EPYC), summing to 4.9 min.", "BoltzTraP2, band interpolation and Boltzmann transport, 3 runs (20 atoms): from 4 s (7 bands, 84 irreducible k-points) to 4 s (6 bands, 608 irreducible k-points) on 4 vCPUs (AMD EPYC), summing to 12 s.", "Together these used 79 vCPU-minutes."]}}